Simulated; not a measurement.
{"formula": "Rb3CePu2S6", "space_group": "C2/m", "property": "magnetic ground state among collinear orders", "method": {"name": "r²SCAN+rVV10", "program": "dft", "known_error": "On compounds of Ce, Yb and the actinides in our tests, it told rightly whether a magnet has a net moment or is an antiferromagnet in 29 of 41, and gave moments to 30 of 43 that have no magnetic order."}, "notes": ["The moments are spins alone, and a site's is that within a sphere whose radius is about 0.4 of its atom's shortest bond.", "A label such as S1 counts that element's sites, in the structure's order.", "The values with spin–orbit coupling rest on a further run, with no atom moved and the spins started along c. All the others leave it out. A small change in Ce's spin doesn't show that the coupling matters little.", "r²SCAN leaves the 4f electron of trivalent Ce at the Fermi level, which can make an insulator a metal. A partly filled 4f shell has several states in r²SCAN, and a calculation can end in one that is up to 0.1 eV per atom above the lowest.", "A partly filled 5f shell has several states in r²SCAN, and a calculation can end in one that is up to 0.1 eV per atom above the lowest, with another gap and another ranking of the magnetic orders.", "The moments on plutonium are the spins alone, without the orbital moment, which opposes the spin and is usually as large or larger. The real moments on plutonium, and their order, may be quite different, or they may vanish. With five 5f electrons plutonium's real moment is about 1 μB at most, and with six it is zero, so a larger spin here doesn't mean a larger real moment.", "r²SCAN puts the filled 5f levels of plutonium too high and the empty ones too low, so the real gap may be much wider than r²SCAN's.", "The moment on Ce is the spin alone, without the orbital moment, which opposes the spin and is usually larger."], "caution": "Some of these results are doubtful; see the notes after them.", "values": {"magnetic_order": "ferromagnetic", "kind_of_order_is_decided_in_this_method": false, "net_moment_μB_per_formula_unit": 11.0, "magnetisation_T": 0.37, "site_moments_μB": {"Ce": 1.01, "Pu": 4.74, "S1": -0.05, "S2": -0.05}, "with_spin_orbit": {"sizes_of_spin_moments_μB": {"Ce": 1.01, "Pu": 4.56}, "net_spin_moment_μB_per_formula_unit": 10.68}, "without_it_on_the_same_k_points": {"sizes_of_spin_moments_μB": {"Ce": 1.01, "Pu": 4.74}, "net_spin_moment_μB_per_formula_unit": 11.0}, "list_of_orders": [{"order": "spins opposed in 2/3 of the Pu–Pu pairs at 4.19 Å, 1/3 of the Ce–Pu pairs at 4.19 Å and all at 7.93 Å", "energy_meV_per_magnetic_atom": -75}, {"order": "spins opposed in 1/3 of the Pu–Pu pairs at 4.19 Å, half of the Ce–Pu pairs at 4.19 Å and half at 7.93 Å", "energy_meV_per_magnetic_atom": -74}, {"order": "spins opposed in 2/3 of the Pu–Pu pairs at 4.19 Å, 2/3 of the Ce–Pu pairs at 4.19 Å and none at 7.93 Å", "energy_meV_per_magnetic_atom": -60}, {"order": "parallel spins", "energy_meV_per_magnetic_atom": 0}, {"order": "spins opposed in all of the Pu–Pu pairs at 4.19 Å, half of the Ce–Pu pairs at 4.19 Å and half at 7.93 Å", "energy_meV_per_magnetic_atom": 6.4}]}, "structure": {"cell": {"a": 7.228, "b": 12.624, "c": 7.953, "beta": 107.79}, "sites": [["Rb", "2a", 0, 0, 0], ["Rb", "4g", 0, 0.3342, 0], ["Ce", "2d", 0, 0.5, 0.5], ["Pu", "4h", 0, 0.1667, 0.5], ["S", "4i", 0.2267, 0, 0.6964], ["S", "8j", 0.2343, 0.3313, 0.6966]], "relaxed_in": "r²SCAN+rVV10", "starting_structure": "a calculated one from the Alexandria database"}, "ground_state": {"method": "r²SCAN+rVV10", "program": "dft", "energy_above_hull_meV_per_atom": 0}, "notes_on_the_results": {"notes": ["By their coarse meshes of k-points, the list's energies can be several meV off.", "The magnetic order is undecided, since the states that were compared may fill their orbitals differently. The values are for the one that ends lowest.", "This is the lowest state found from 12 collinear starts. The list's distances and energies, per Ce or Pu atom, are from rougher runs with fewer k-points, on the structure relaxed from parallel spins. With the two compared states relaxed and with the full k-points, the best other state (spins opposed in 2/3 of the Pu–Pu pairs at 4.19 Å, 2/3 of Ce–Pu at 4.19 Å and none at 7.93 Å) lies 16.8 meV per Ce or Pu atom higher. The list leaves out further states, from −1.0 up.", "The rougher runs and the final ones disagree by far more than their k-points explain, so they probably reached different fillings of the orbitals. So the differences from parallel spins in the list aren't couplings of the spins, and the order is in doubt."]}}